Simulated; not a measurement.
{"formula": "Pd2InAl", "space_group": "P2_1", "property": "electric field gradients and quadrupole couplings", "method": {"name": "r²SCAN", "program": "our DFT code", "known_error": "In our tests on 74 crystals, 83 quadrupole couplings of various elements lay typically 10% from the measured ones, and within 25% four times in five, though small ones can be far off."}, "notes": ["The gradients are for atoms at rest. Vzz is the tensor's principal value of largest size. A coupling is the size of eQVzz/h, for the isotope's tabulated quadrupole moment Q (Stone, IAEA, INDC(NDS)-0833, 2021). A site's number counts its element's sites in the structure's order.", "Spin–orbit coupling is left out, which can move the gradients at and beside In. In our tests it moved some heavy elements' by next to nothing, and Bi's in Bi₂Se₃ by over half."], "caution": "Some of these results are doubtful; see the notes after them.", "values": {"sites": {"Pd1": {"Vzz_1e21_V_per_m2": -1.49, "asymmetry": 0.84, "isotope": "105Pd", "quadrupole_coupling_size_MHz": 23.8, "highest_NQR_line_MHz": 6.45}, "Pd2": {"Vzz_1e21_V_per_m2": -1.57, "asymmetry": 0.23, "isotope": "105Pd", "quadrupole_coupling_size_MHz": 25.1, "highest_NQR_line_MHz": 7.44}, "In": {"Vzz_1e21_V_per_m2": -8.1, "asymmetry": 0.21, "isotope": "115In", "quadrupole_coupling_size_MHz": 151, "highest_NQR_line_MHz": 25.1}, "Al": {"Vzz_1e21_V_per_m2": -2.24, "asymmetry": 0.29, "Vzz_axis": "towards a neighbouring Pd", "isotope": "27Al", "quadrupole_coupling_size_MHz": 7.93, "highest_NQR_line_MHz": 2.34}}}, "structure": {"cell": {"a": 5.047, "b": 5.063, "c": 5.076, "beta": 91.92}, "sites": [["Pd", "2a", 0.1354, 0, 0.3783], ["Pd", "2a", 0.3443, 0.7158, 0.9078], ["In", "2a", 0.3435, 0.5055, 0.4076], ["Al", "2a", 0.1566, 0.1965, 0.9119]], "relaxed_in": "r²SCAN", "starting_structure": "a calculated one from the Open Quantum Materials Database"}, "ground_state": {"method": "r²SCAN", "program": "our DFT code", "energy_above_hull_meV_per_atom": 55, "magnetic_order": "none"}, "notes_on_the_results": {"notes": ["By Löwdin's projections, Al's p orbital along the axis of Vzz holds 0.80 electrons, and the two across it 0.68 each on average. These counts move charge from anions to cations, so they compare only between sites with like neighbours, and to about 0.03 electron. In our tests an imbalance of under 0.2 electron followed the gradient poorly.", "The gradient at Pd1 and Pd2 is what is left of large parts that cancel. In our repeats of gradients over 0.3 × 10²¹ V/m² that passed our other checks, our DFT code's and VASP's sizes differed by over a quarter at 3 of 36 sites of Pd and 12 of 55 of Pt.", "At Pd1, Pd2 and In, a coarser mesh of k-points may change the gradient by up to a quarter, or by 0.04 × 10²¹ V/m² where it is small.", "Where the asymmetry is near 1, Vzz's sign and axis say little.", "The remaining notes are on the crystal's structure and ground state.", "Another structure of this formula, one from Alexandria in space group P4/mmm, lies 41 meV per atom below the crystal."]}, "run_times": {"this_property": ["Our DFT code, r²SCAN single point with electric field gradients, 2 runs (8 atoms): 22 s (1,458 k-points) and 50 s (2,992 k-points) on 16 vCPUs (AMD EPYC).", "Our DFT code, r²SCAN single point (8 atoms, 686 k-points): 23 s on 16 vCPUs (AMD EPYC).", "Together these used 25 vCPU-minutes."]}}